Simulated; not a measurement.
{"formula": "IrF3", "space_group": "R-3c", "property": "phonon spectrum", "method": {"name": "harmonic phonons by finite displacements in r²SCAN", "program": "The DFT code for the forces and phonopy 4.13 for the interpolation, with our own scripts for the force constants and sums", "known_error": "In our tests of r²SCAN on insulators without moments, the highest optical frequency at Γ, without any longitudinal shift, was typically 1.3% from the measured one (91 crystals) and the entropy at 298 K 1.2% (62), with nine in ten within about 6 and 4%, but one soft polar mode was 30% too low."}, "notes": ["The force constants are from frozen waves at 8 distinct wavevectors, on a superlattice that is at least 14 Å across.", "The LO–TO splitting is from Born charges and ε∞ found by perturbation theory with r²SCAN.", "The optical frequencies at Γ are without the shift of the longitudinal modes.", "The sums over the modes are given whether or not the crystal survives to each temperature, and leave out anharmonicity and thermal expansion.", "An instability between the calculated wavevectors could be missed, as could a weak one to a uniform strain.", "The Debye temperature is that of a Debye spectrum with the same mean frequency, and can lie far from the usual one, which rests on the sound waves.", "The dispersion's lines are in the reciprocal axes of the conventional cell, and run from Γ up to the wave that doubles the primitive cell. A point with * is interpolated, which is least sure for the lowest branches, and can make a real mode imaginary. At ζ = 0 the longitudinal modes have their shift for that direction.", "Wavevectors q are in the reciprocal axes of the conventional cell.", "The values leave out spin–orbit coupling.", "The remaining notes are on the crystal's structure and ground state.", "In our tests on compounds of Rh, Ir, Pd, Pt or Au with oxygen or a halogen, the gap in r²SCAN was typically 30 to 50% narrower than HSE06's, which may itself be too wide."], "values": {"has_imaginary_modes": false, "highest_frequency_cm-1": 601, "optical_frequencies_at_gamma_cm-1": [170, 170, 195, 195, 210, 211, 223, 223, 223, 341, 352, 352, 445, 451, 451, 540, 543, 543, 567, 586, 586], "highest_longitudinal_frequency_at_gamma_cm-1": 601, "frequencies_at_zone_boundary_cm-1": {"q = (0, 1/2, 1)": [80, 80, 86, 107, 131, 159, 160, 170, 186, 253, 257, 283, 329, 340, 366, 437, 458, 477, 537, 541, 544, 577, 582, 586], "q = (0, 0, 3/2)": [105, 105, 105, 105, 131, 131, 210, 210, 210, 210, 218, 218, 397, 397, 405, 405, 405, 405, 568, 568, 568, 568, 579, 579], "q = (1/2, 0, 1/2)": [105, 105, 114, 114, 120, 120, 182, 182, 215, 215, 245, 245, 383, 383, 397, 397, 421, 421, 567, 567, 569, 569, 578, 578]}, "dispersion_cm-1": {"(ζ, 0, 0)": {"ζ = 0": [0, 0, 0, 170, 170, 195, 195, 210, 211, 223, 223, 223, 341, 352, 352, 445, 451, 451, 540, 543, 567, 586, 586, 600], "ζ = 3/8*": [64, 65, 105, 131, 150, 159, 164, 190, 191, 238, 245, 246, 347, 376, 400, 404, 423, 453, 547, 554, 568, 576, 581, 583], "ζ = 3/4": [51, 97, 118, 132, 135, 138, 167, 191, 194, 230, 243, 252, 346, 388, 391, 412, 416, 457, 540, 567, 568, 571, 581, 583], "ζ = 9/8*": [64, 64, 107, 135, 139, 171, 186, 188, 192, 231, 232, 240, 359, 368, 398, 407, 434, 445, 550, 556, 569, 576, 582, 585], "ζ = 3/2": [80, 80, 86, 107, 131, 159, 160, 170, 186, 253, 257, 283, 329, 340, 366, 437, 458, 477, 537, 541, 544, 577, 582, 586]}, "(ζ, ζ, 0)": {"ζ = 0": [0, 0, 0, 170, 170, 195, 195, 210, 211, 223, 223, 223, 341, 352, 352, 445, 451, 451, 540, 543, 567, 586, 586, 600], "ζ = 1/6*": [30, 69, 76, 147, 159, 161, 172, 202, 204, 228, 232, 248, 341, 376, 384, 421, 422, 458, 541, 550, 571, 579, 583, 586], "ζ = 1/4": [47, 104, 109, 128, 134, 136, 166, 190, 195, 237, 240, 261, 340, 391, 395, 399, 416, 461, 540, 567, 569, 570, 581, 584], "ζ = 1/3*": [68, 102, 109, 109, 134, 140, 163, 178, 183, 247, 247, 271, 341, 362, 379, 414, 446, 462, 540, 557, 560, 579, 582, 582], "ζ = 1/2": [80, 80, 86, 107, 131, 159, 160, 170, 186, 253, 257, 283, 329, 340, 366, 437, 458, 477, 537, 541, 544, 577, 582, 586]}, "(0, 0, ζ)": {"ζ = 0": [0, 0, 0, 170, 170, 195, 195, 210, 211, 223, 223, 224, 341, 352, 352, 445, 451, 451, 543, 543, 567, 586, 586, 601], "ζ = 3/8*": [25, 25, 35, 167, 167, 195, 195, 199, 217, 222, 222, 222, 346, 357, 357, 441, 448, 448, 545, 545, 568, 585, 585, 598], "ζ = 3/4*": [51, 51, 69, 153, 153, 182, 197, 197, 220, 220, 220, 220, 360, 369, 369, 431, 438, 438, 550, 550, 571, 582, 582, 591], "ζ = 9/8*": [78, 78, 101, 132, 132, 158, 203, 203, 216, 216, 218, 219, 377, 386, 386, 416, 423, 423, 559, 559, 575, 576, 576, 584], "ζ = 3/2": [105, 105, 105, 105, 131, 131, 210, 210, 210, 210, 218, 218, 397, 397, 405, 405, 405, 405, 568, 568, 568, 568, 579, 579]}}, "density_of_states": {"bin_width_cm-1": 40, "percent_of_modes": [1, 4, 8, 12, 11, 6, 8, 0, 6, 7, 7, 6, 0, 9, 16, 0]}, "mean_frequency_cm-1": 323, "mean_frequency_by_element_cm-1": {"Ir": 184, "F": 369}, "debye_temperature_of_the_mean_frequency_K": 620, "widest_gap_cm-1": 60, "branch_groups": [{"branches": 12, "range_cm-1": [0, 283], "kinetic_energy_percent": {"F": 58, "Ir": 42}}, {"branches": 6, "range_cm-1": [329, 477], "kinetic_energy_percent": {"F": 90, "Ir": 10}}, {"branches": 6, "range_cm-1": [537, 601], "kinetic_energy_percent": {"F": 94}}], "zero_point_energy_meV_per_atom": 60.1, "vibrational_free_energy_meV_per_atom": {"50 K": 60, "100 K": 58, "200 K": 47, "298 K": 29, "600 K": -66, "1000 K": -247}, "vibrational_entropy_J_per_K_mol_atoms": {"50 K": 1.8, "100 K": 5.9, "200 K": 14.5, "298 K": 21.7, "600 K": 37.1, "1000 K": 49.3}, "isochoric_heat_capacity_J_per_K_mol_atoms": {"50 K": 3.6, "100 K": 8.9, "200 K": 16.1, "298 K": 19.8, "600 K": 23.4, "1000 K": 24.4}, "isochoric_specific_heat_at_298_K_J_per_g_K": 0.318, "mean_on_site_force_constant_N_per_m": {"Ir": 597, "F": 184}, "rms_displacement_along_one_axis_at_298_K_Å": {"Ir": 0.073, "F": 0.104}, "rms_displacement_along_one_axis_at_0_K_Å": {"Ir": 0.028, "F": 0.058}, "rms_displacement_by_axis_at_298_K_Å": {"Ir": {"c": 0.071, "perpendicular to c": 0.074}, "F": {"c": 0.113, "perpendicular to c": 0.099}}}, "structure": {"cell": {"a": 4.94, "c": 13.723}, "sites": [["Ir", "6b", 0, 0, 0], ["F", "18e", 0.3301, 0, 0.25]], "relaxed_in": "r²SCAN", "starting_structure": "a measured one from the Crystallography Open Database"}, "ground_state": {"method": "r²SCAN", "program": "dft", "energy_above_hull_meV_per_atom": 0, "magnetic_order": "none"}, "notes_on_the_results": {"notes": ["The zone's boundary is listed only where a wave doubles the cell. The softest mode there has 83% of its kinetic energy on Ir and 17% on F."]}, "run_times": {"this_property": ["r²SCAN single point (8 atoms, 8×8×8 k-mesh): 13 s on 4 vCPUs (Intel Xeon).", "r²SCAN single point, 49 runs: from 5 s (8 atoms, 8×8×8 k-mesh) to 1.7 min (32 atoms, 128 k-points) on 16 vCPUs, summing to 34 min.", "r²SCAN DFPT permittivity and Born charges with their ground state (8 atoms, 196 k-points, further k-points of its own for the field's response): 10 s on 16 vCPUs (AMD EPYC).", "phonopy, phonon spectrum and thermal properties from given force constants (8 atoms): 3 s on 4 vCPUs (AMD EPYC).", "phonopy, phonon density of states from given force constants (8 atoms): 2 s on 4 vCPUs (AMD EPYC).", "phonopy, phonon dispersion from given force constants (8 atoms): 1 s on 4 vCPUs (AMD EPYC).", "Together these used 9.2 vCPU-hours."]}}